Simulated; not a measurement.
{"formula": "In2GeTe", "space_group": "I-42d", "property": "electronic permittivity and Born charges", "method": {"name": "HSE06 perturbation theory, with the ions held, on the structure from r²SCAN+rVV10", "program": "dft", "known_error": "In our tests of HSE06 on 19 crystals without moments, the electronic permittivity was typically 2% from the measured one, and at worst 35% too low."}, "notes": ["The structure's stability wasn't tested in HSE06.", "The remaining notes are on the crystal's structure and ground state.", "The ground state's two gaps alone don't show whether spin–orbit coupling has inverted the bands.", "With spin–orbit coupling a gap in r²SCAN+rVV10 is usually too narrow, unless the bands are inverted, so it needn't be nearer the real one than the gap without."], "caution": "Some of these results are doubtful; see the notes after them.", "values": {"electronic_permittivity": null, "refractive_index": null, "principal_refractive_indices": null, "birefringence": null, "reflectance_below_the_gap": null, "electronic_polarisability_Å3_per_formula_unit": null, "electronic_permittivity_tensor": null, "born_charges_e": null}, "structure": {"cell": {"a": 6.358, "c": 12.747}, "sites": [["In", "8d", 0.206, 0.25, 0.125], ["Ge", "4a", 0, 0, 0], ["Te", "4b", 0, 0, 0.5]], "relaxed_in": "r²SCAN+rVV10", "starting_structure": "a calculated one from the Alexandria database"}, "ground_state": {"method": "r²SCAN+rVV10", "program": "dft", "energy_above_hull_meV_per_atom": 6, "magnetic_order": "none"}, "notes_on_the_results": {"notes": ["The numbers that follow are only as calculated, and are too unsure to count as results. The response to a field didn't converge with the k-points of our usual mesh, and no finer one was run.", "Electronic permittivity ε∞, with the ions held: 11.66 in the plane of a and b and 11.49 along c, with a mean of 11.60. Well below the gap and above the vibrations, the mean gives a refractive index of 3.406, and the birefringence is 0.025, with the lower index for a field along c.", "Born charges in e, as means over directions: In +2.28 (principal values +2.04, +2.31 and +2.47), Ge −1.25, Te −3.30.", "Where the gap without exact exchange is narrow or closed, as it is here, HSE06's electronic permittivity can be far off.", "Spin–orbit coupling more than halves the gap in r²SCAN+rVV10, so these values, which leave it out, may be far off.", "The remaining notes are on the crystal's structure and ground state.", "In r²SCAN+rVV10, a gap as narrow as this crystal's is often half the real one, or less."]}, "run_times": {"this_property": ["HSE06 single point (8 atoms, 32 k-points): 20 s on 16 vCPUs (AMD EPYC).", "HSE06 DFPT permittivity and Born charges with their ground state (8 atoms, 32 k-points): 5.2 min on 32 vCPUs (AMD EPYC).", "Together these used 2.9 vCPU-hours."]}}